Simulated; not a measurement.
{"formula": "LuInBr6", "space_group": "C2", "property": "relaxed structure and formation energy", "method": {"name": "r²SCAN+rVV10", "program": "dft", "known_error": "On layered crystals in our tests, it missed measured formation enthalpies by 0.08 eV per atom and volumes by 1.9% on average. Its competing phases and elements may have used any of our builds. Put on one zero, their energies agreed within 0.13 meV per atom in nine of ten, but about one magnetic run in fifty ended in another state."}, "notes": ["A learned potential took the relaxation's first steps, and DFT finished it. No distortion of lower symmetry was looked for, except any that an order of spins or orbitals brings, so the crystal may be unstable against one.", "The hull is built from a list of measured and predicted phases of these elements, in the same method. Most of those were relaxed by a learned potential and then loosely by DFT, which in a few left the potential's cell as it was.", "A label such as Br1 counts that element's sites, in the structure's order.", "Through its 6 Br, Lu shares edges with 3 In. Through its 6 Br, In shares edges with 3 Lu.", "The formation energy is relative to hcp Lu (ferromagnetic in r²SCAN+rVV10, unlike the real metal; the moments lower that metal by about 25 meV per Lu atom), fcc In and solid Br₂.", "Our list of phases has no other structure of this formula, so none was compared.", "The gap of a halide in r²SCAN+rVV10 is typically 25 to 35% too narrow, by our tests."], "values": {"formation_energy_eV_per_atom": -1.524, "energy_above_hull_meV_per_atom": 11, "cohesive_energy_eV_per_atom": 3.54, "band_gap_eV": 3.09, "gap_is_direct": false, "least_direct_gap_eV": 3.13, "density_g_per_cm3": 5.02, "volume_Å3_per_atom": 31.81, "magnetic_order": "none", "dimensions_of_bonding": 2, "is_polar": true, "nearest_neighbours_Å": {"In–Br": 2.69, "Lu–Br": 2.74}, "neighbours": {"Lu": "6 Br at 2.74 Å [LuBr₆ octahedron, angles 86 to 93°]", "In": "6 Br (4 at 2.69 and 2 at 2.70 Å) [InBr₆ octahedron]", "Br1": "1 In at 2.70 Å and 1 Lu at 2.74 Å", "Br2": "1 In at 2.69 Å and 1 Lu at 2.74 Å", "Br3": "1 In at 2.69 Å and 1 Lu at 2.74 Å"}, "shortest_distances_of_other_pairs_Å": {"Lu–In": 3.92}, "lowest_mixture_of_other_formulas": [{"formula": "InBr3", "space_group": "C2/m", "share_of_atoms": 0.5, "formation_energy_eV_per_atom": -1.007, "structure_is_from": "the Materials Project"}, {"formula": "LuBr3", "space_group": "C2/m", "share_of_atoms": 0.5, "formation_energy_eV_per_atom": -2.062, "structure_is_by_analogy": true}], "energy_above_that_mixture_meV_per_atom": 11}, "structure": {"cell": {"a": 6.811, "b": 11.787, "c": 6.723, "beta": 109.42}, "sites": [["Lu", "2a", 0, 0, 0], ["In", "2a", 0, 0.3327, 0], ["Br", "4c", 0.232, 0.1691, 0.2495], ["Br", "4c", 0.2423, 0.338, 0.7556], ["Br", "4c", 0.2505, 0.9917, 0.7543]], "relaxed_in": "r²SCAN+rVV10", "before_relaxation": {"source": "a guess, made by putting other elements into another crystal's structure, and relaxing or resizing it with learned potentials", "space_group": "C2", "cell": {"a": 6.905, "b": 11.948, "c": 7.128, "beta": 109.1}, "sites": [["Lu", "2a", 0, 0, 0], ["In", "2a", 0, 0.3332, 0], ["Br", "4c", 0.2228, 0.1694, 0.2333], ["Br", "4c", 0.2402, 0.3424, 0.7689], ["Br", "4c", 0.248, 0.9877, 0.7679]]}}, "notes_on_the_results": {"notes": ["The strongest bonds, judged by their lengths, form layers, and the shortest contact between those is Br–Br at 3.89 Å.", "No moments survive from a start with parallel spins.", "The band gap is indirect, from the zone-boundary point k = (0, 1, 0) to Γ. The least direct gap lies at Γ. Here k is in the reciprocal axes of the conventional cell."]}, "run_times": {"relaxation_and_ground_state": ["The learned potential PET-MAD, first guess at the structure, which DFT may not use (8 atoms): 9 s on 4 vCPUs (Intel Xeon).", "r²SCAN+rVV10 single point (8 atoms, 32 k-points, spin-polarised): 17 s on 4 vCPUs (Intel Xeon).", "r²SCAN+rVV10 relaxation (8 atoms, 32 k-points, 6 steps): 26 s on 4 vCPUs (Intel Xeon).", "r²SCAN+rVV10 relaxation (8 atoms, 180 k-points, 2 steps): 5 s on 16 vCPUs (AMD EPYC).", "r²SCAN+rVV10 single point with band energies (8 atoms, 36 k-points, bands at 68 k-points): 4 s on 16 vCPUs (AMD EPYC).", "r²SCAN+rVV10 single point with band energies (8 atoms, 36 k-points, bands at 10 k-points): 9 s on 4 vCPUs (Intel Xeon).", "Together these used 6.5 vCPU-minutes."]}}